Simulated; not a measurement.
{"formula": "PrZr3F15", "space_group": "R3m", "property": "Raman spectrum", "method": {"name": "harmonic modes at Γ, from force constants, Born charges and Raman tensors by perturbation theory in r²SCAN, with Placzek's formula for a powder's areas at 532 nm and 300 K, off resonance", "program": "Our DFT code, with our own scripts for the modes, their symmetries and their areas", "known_error": "In our tests on 40 insulators, half of 110 measured Raman lines were met within 1.4%, and nine in ten within 7%; the line of largest area was the one that is measured strongest in 8 of 10 crystals (whose spectra we took from memory), and no efficiency was set against a measured one."}, "notes": ["Strongest means of largest area. Widths aren't calculated, and a narrow line may stand taller.", "Only a few kinds of bond are examined in naming a mode's motion, so it may also stretch others.", "Our tests of these vibrations against measurement had no crystal with a partly filled 4f shell in the core.", "Stability away from Γ wasn't calculated.", "The remaining notes are on the crystal's structure and ground state.", "Pr is calculated as trivalent, with its 4f electrons held in the core, so their moment and levels are left out. Its PAW file is pslibrary's, regenerated with an added f projector that was set by agreement with VASP.", "Pr's filled 4f level can really lie above the anions' bands, and narrow the gap greatly.", "The gap in r²SCAN is usually too narrow, unless a real 4f level lies inside it."], "values": {"lines_allowed_by_symmetry": 29, "strongest_line_cm-1": 653, "strongest_line_percent_of_area": 29, "strongest_line_efficiency_1e-9_per_cm_per_sr": 16, "total_efficiency_1e-9_per_cm_per_sr": 55, "lines": [{"frequency_cm-1": 26, "symmetry": "E", "area_percent_of_strongest": null, "kinetic_energy_and_motion": "F 93%"}, {"frequency_cm-1": 99, "symmetry": "E", "area_percent_of_strongest": "<1", "kinetic_energy_and_motion": "F 96%"}, {"frequency_cm-1": 110, "symmetry": "A1", "area_percent_of_strongest": 19, "kinetic_energy_and_motion": "F 92%"}, {"frequency_cm-1": 115, "symmetry": "E", "area_percent_of_strongest": 3, "kinetic_energy_and_motion": "Zr 56%, F 26%, Pr 18%"}, {"frequency_cm-1": 137, "symmetry": "E", "area_percent_of_strongest": "<1", "kinetic_energy_and_motion": "F 82%"}, {"frequency_cm-1": 165, "symmetry": "E", "area_percent_of_strongest": 12, "kinetic_energy_and_motion": "F 78%, Pr 17%"}, {"frequency_cm-1": 178, "symmetry": "A1", "area_percent_of_strongest": 6, "kinetic_energy_and_motion": "F 42%, Zr 34%, Pr 24%"}, {"frequency_cm-1": 178, "symmetry": "E", "area_percent_of_strongest": 4, "kinetic_energy_and_motion": "F 87%"}, {"frequency_cm-1": 188, "symmetry": "A1", "area_percent_of_strongest": 3, "kinetic_energy_and_motion": "F 50%, Zr 37%"}, {"frequency_cm-1": 190, "symmetry": "E", "area_percent_of_strongest": 1, "kinetic_energy_and_motion": "F 71%, Zr 28%"}, {"frequency_cm-1": 192, "symmetry": "E", "area_percent_of_strongest": 31, "kinetic_energy_and_motion": "F 93%"}, {"frequency_cm-1": 197, "symmetry": "A1", "area_percent_of_strongest": 3, "kinetic_energy_and_motion": "F 69%, Pr 22%"}, {"frequency_cm-1": 209, "symmetry": "E", "area_percent_of_strongest": 5, "kinetic_energy_and_motion": "F 82%"}, {"frequency_cm-1": 213, "symmetry": "A1", "area_percent_of_strongest": 37, "kinetic_energy_and_motion": "F 94%"}, {"frequency_cm-1": 258, "symmetry": "A1", "area_percent_of_strongest": 23, "kinetic_energy_and_motion": "F 64%, Zr 23%"}, {"frequency_cm-1": 275, "symmetry": "E", "area_percent_of_strongest": 12, "kinetic_energy_and_motion": "F 56%, Zr 25%, Pr 19%"}, {"frequency_cm-1": 296, "symmetry": "E", "area_percent_of_strongest": 1, "kinetic_energy_and_motion": "Zr 54%, F 44%"}, {"frequency_cm-1": 312, "symmetry": "E", "area_percent_of_strongest": 17, "kinetic_energy_and_motion": "F 97%"}, {"frequency_cm-1": 315, "symmetry": "A1", "area_percent_of_strongest": 9, "kinetic_energy_and_motion": "F 87%"}, {"frequency_cm-1": 343, "symmetry": "A1", "area_percent_of_strongest": 13, "kinetic_energy_and_motion": "F 98%; stretches Zr–F"}, {"frequency_cm-1": 370, "symmetry": "E", "area_percent_of_strongest": 4, "kinetic_energy_and_motion": "F 98%; stretches Zr–F"}, {"frequency_cm-1": 375, "symmetry": "E", "area_percent_of_strongest": 5, "kinetic_energy_and_motion": "F 98%"}, {"frequency_cm-1": 436, "symmetry": "E", "area_percent_of_strongest": 1, "kinetic_energy_and_motion": "F 91%; stretches Zr–F"}, {"frequency_cm-1": 502, "symmetry": "A1", "area_percent_of_strongest": 5, "kinetic_energy_and_motion": "F 88%; stretches Zr–F"}, {"frequency_cm-1": 505, "symmetry": "E", "area_percent_of_strongest": 20, "kinetic_energy_and_motion": "F 94%; stretches Zr–F"}, {"frequency_cm-1": 527, "symmetry": "A1", "area_percent_of_strongest": 2, "kinetic_energy_and_motion": "F 78%, Zr 22%; stretches Zr–F"}, {"frequency_cm-1": 548, "symmetry": "E", "area_percent_of_strongest": 4, "kinetic_energy_and_motion": "F 74%, Zr 26%; stretches Zr–F"}, {"frequency_cm-1": 615, "symmetry": "E", "area_percent_of_strongest": 4, "kinetic_energy_and_motion": "F 100%; stretches Zr–F"}, {"frequency_cm-1": 653, "symmetry": "A1", "area_percent_of_strongest": 100, "kinetic_energy_and_motion": "F 99%; stretches Zr–F"}], "optical_modes_by_where_symmetry_allows_them": {"Raman and infrared": "11A1 + 18E", "neither Raman nor infrared": "7A2"}, "mean_electronic_permittivity": 2.43}, "structure": {"cell": {"a": 12.355, "c": 6.183}, "sites": [["Pr", "3a", 0, 0, 0.0016], ["Zr", "9b", 0.1439, 0.8561, 0.496], ["F", "9b", 0.0741, 0.9259, 0.2868], ["F", "9b", 0.0794, 0.9206, 0.7359], ["F", "9b", 0.2197, 0.7803, 0.6797], ["F", "18c", 0.0803, 0.3748, 0.2725]], "relaxed_in": "r²SCAN", "starting_structure": "a measured one from the Crystallography Open Database"}, "ground_state": {"method": "r²SCAN", "program": "our DFT code", "energy_above_hull_meV_per_atom": 16, "magnetic_order_without_4f_moments": "none"}, "notes_on_the_results": {"notes": ["Its lines under 50 cm⁻¹ aren't counted among the strongest, in the shares or in the efficiencies. They lie close to the laser's own line, and their areas go nearly as the inverse square of an unsure frequency. As calculated, and in percent of the strongest line above 50 cm⁻¹, the area is 61 at 26 cm⁻¹.", "In the vibration at 653 cm⁻¹, with the largest move of an atom taken as 0.1 Å, the first-order changes of length include 0.00 to +0.10 Å for Zr–F (1.98 to 2.18 Å long, and changing most at 1.98) and −0.10 to −0.06 Å for Pr–F (2.36 to 2.43 Å long, and changing most at 2.37).", "For the three strongest lines above 50 cm⁻¹, the sites with at least 15% of the kinetic energy are: F1 (53%), F3 (26%) and F2 (20%) in the A1 line at 653 cm⁻¹; F3 (82%) in the A1 line at 213 cm⁻¹; F1 (39%), F3 (34%) and F4 (16%) in the E line at 192 cm⁻¹. An element's sites are numbered in the structure's order.", "Polar modes are given at their transverse frequencies, with only the Raman area that is scattered within about 15 cm⁻¹ of those. Their longitudinal and oblique waves scatter at other frequencies, up to 664 cm⁻¹, and are left out of the lines, the total and the shares."]}, "run_times": {"this_property": ["Our DFT code, r²SCAN DFPT Γ-point phonons, permittivity and Born charges with their ground state (19 atoms, 54 k-points): 8.0 min on 16 vCPUs (AMD EPYC).", "Our DFT code, r²SCAN DFPT Raman tensors and χ⁽²⁾ with their ground state (19 atoms, 3×3×3 k-mesh): 11 min on 16 vCPUs (Intel Xeon).", "Together these used 5.0 vCPU-hours."]}}